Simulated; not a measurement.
{"formula": "Sr3Pd3Ga8", "space_group": "Immm", "property": "Bader charges", "method": {"name": "r²SCAN, with Bader's analysis of the density", "program": "our DFT code", "known_error": "In our tests on over 100 crystals, our DFT code's and VASP's mean charges of an element differed by 0.01 e in the median, and by about 0.3 e at most, in perchlorates, where our DFT code's match a calculation with all the electrons."}, "notes": ["Sites are numbered by element in the order of the structure's list, and are given only where an element's atoms differ by 0.05 e or more.", "A Bader charge is not an oxidation state: in a salt it's usually smaller, and in an alloy it also counts how the atoms share the space.", "Our own script averages the atoms' charges, and gives any maximum of the density on a bond between two like atoms of a non-metal or metalloid to those atoms.", "Electrons between the atoms, as in an electride, count as an atom's unless the density has a maximum there."], "values": {"mean_charges_e": {"Sr": 1.35, "Pd": -0.78, "Ga": -0.22}, "charges_of_unlike_sites_e": {"Pd1": -0.72, "Pd2": -0.81, "Ga1": -0.13, "Ga2": -0.31}, "mean_basin_volumes_Å3": {"Sr": 18.3, "Pd": 21.9, "Ga": 20.2}}, "structure": {"cell": {"a": 4.349, "b": 10.251, "c": 12.667}, "sites": [["Sr", "2a", 0, 0, 0], ["Sr", "4i", 0, 0, 0.3216], ["Pd", "2d", 0.5, 0, 0.5], ["Pd", "4h", 0, 0.2352, 0.5], ["Ga", "8l", 0, 0.2828, 0.1191], ["Ga", "8l", 0, 0.3551, 0.3231]], "relaxed_in": "r²SCAN", "starting_structure": "a calculated one from the Alexandria database"}, "ground_state": {"method": "r²SCAN", "program": "our DFT code", "energy_above_hull_meV_per_atom": 55, "magnetic_order": "none"}, "run_times": {"this_property": ["Our DFT code, r²SCAN single point with Bader charges (14 atoms, 324 k-points): 10 s on 16 vCPUs (AMD EPYC)."]}}